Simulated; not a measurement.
{"material": "amorphous Nb₀.₇Y₀.₃O₂.₂ on InGaAs₂", "family": "amorphous insulators on silicon, germanium and other cubic channels", "design": {"channel": "InGaAs2", "host": "Nb", "guest": "Y", "share": 0.3, "nitrogen": 0}, "what": "one periodic stack of amorphous Nb₀.₇Y₀.₃O₂.₂ and InGaAs₂(001), with two interfaces", "formula": "Ga24In24Nb28Y12As40O100", "method": "A stack is periodic, with two abrupt interfaces on InGaAs₂(001), and has no native oxide, interlayer, hydrogen or fixed charge. Both of the channel's faces end in Ga and In. The insulator has just enough extra anions to take the electrons of the faces' cut bonds. The channel is an unstrained, ordered cell of eight atoms, and not a random alloy. The insulator was melted and quenched between the faces by the learned potential PET-MAD, with every mass set to 25 u, under restraints that keep the channel whole, its back bonds free of anions, the anions apart and the film unpolarised. Then r²SCAN relaxed it for up to about eight steps at one k-point, with the channel's inner planes held, and lined up the two sides by the potentials at their atoms. The insulator's edges are medians over 6 cells of the glass alone, which PET-MAD quenched and r²SCAN relaxed. They are from PBE0 with 1/ε∞ of exact exchange, in one snapshot of PET-MAD's zero-point and 300 K vibrations. The channel's edges are HSE06's at r²SCAN's lattice, with the valence edge raised as spin–orbit coupling raises r²SCAN's. The code is our DFT code, but for the channel's lattice and spin–orbit shift and the glass's ε∞, which are VASP's.", "check_against_measurements": {"summary": "This method failed its check, against internal photoemission from one group on 12 channels and photoemission from seven groups on silicon. Between channels, a change in the insulator's conduction edge over the channel's valence edge was 0.68 eV off (root mean square), where 0.5 was allowed and predicting no change gives 0.70. A change of insulator was 0.69 eV off for electrons, against 0.64, and 0.87 for holes, against 0.92. Without silica, both were about twice as far off as predicting no change. Against internal photoemission, the conduction edges of insulators other than silica lay 0.5 eV too low on silicon, on average, and 0.5 eV too high on germanium. Barriers for holes were 0.7 eV too high on average, and Al₂O₃'s and HfO₂'s on silicon 0.9 to 2.3 eV too high. Nine of the alloy channels weren't compared, SiGe among them. The channel's gap, which the barrier for electrons subtracts, is unchecked, as are the density, the permittivity and the bonds.", "properties": {}}, "caveats": ["The potential feels no long-range field, and it sets where the ions near the interface end up, and so the interface's dipole. Melting eight pairs again in r²SCAN moved their mean barriers by up to 0.7 eV, and the standard errors leave that out.", "A stack has a gap if r²SCAN gives it over 0.3 eV at its one k-point. The others are averaged in, and the mean is unsound if they are the majority.", "By our own rule, a cell is partly crystallised if its cations' strongest Bragg peak is over half a perfect crystal's. Glassy ones have 0.15 to 0.4 of it, and some lie between.", "The hybrid's gaps of these glasses can miss those of real films by about 2 eV either way. Silica's is 9.9 eV against a measured 8.9 (Afanas'ev and Stesmans, 2000)."], "this_stack": {"electron_barrier_ev": 1.774, "hole_barrier_ev": 3.077, "r2scan_gap_at_one_k_point_ev": 1.549}, "mean_of_all_stacks": {"electron_barrier_ev": 1.833, "hole_barrier_ev": 3.016, "percent_with_a_gap": 100.0}, "partly_crystallised": false, "strongest_bragg_peak_of_the_cations": 0.241, "mean_atom_of_the_channel_faces": {"bonds_to_insulator_anions": 2.312, "bonds_to_insulator_cations": 0.062, "bonds_along_the_face": 0.0, "share_with_under_four_bonds": 0.0}, "largest_force_left_ev_angstrom": 0.421, "quench_ps": 13.8, "structure_from_learned_potential": {"lattice_angstrom": [[11.782, 0.0, 0.0], [0.0, 11.782, 0.0], [0.0, 0.0, 33.541]], "sites_fractional": [["Ga", 0.0132, 0.9822, 0.443], ["In", 0.2791, 0.2993, 0.4424], ["Ga", 0.0034, 0.5244, 0.4387], ["In", 0.2145, 0.7216, 0.4399], ["Ga", 0.5, 0.0395, 0.4433], ["In", 0.7198, 0.2301, 0.4402], ["Ga", 0.4924, 0.5005, 0.4382], ["In", 0.6898, 0.7483, 0.4462], ["As", 0.1094, 0.379, 0.3979], ["As", 0.3816, 0.1461, 0.3966], ["As", 0.1081, 0.8626, 0.3927], ["As", 0.3808, 0.6315, 0.3967], ["As", 0.6091, 0.3722, 0.3937], ["As", 0.8871, 0.1204, 0.4033], ["As", 0.5909, 0.8852, 0.3982], ["As", 0.8732, 0.6443, 0.3968], ["Ga", 0.9999, 0.2484, 0.3539], ["In", 0.249, 0.0002, 0.3538], ["Ga", 0.9918, 0.7442, 0.3492], ["In", 0.2475, 0.4989, 0.3524], ["Ga", 0.5005, 0.2526, 0.3491], ["In", 0.7513, 0.9984, 0.355], ["Ga", 0.4943, 0.7511, 0.3512], ["In", 0.754, 0.5029, 0.353], ["As", 0.1151, 0.125, 0.3074], ["As", 0.385, 0.375, 0.3074], ["As", 0.1151, 0.625, 0.3074], ["As", 0.385, 0.875, 0.3074], ["As", 0.6151, 0.125, 0.3074], ["As", 0.885, 0.375, 0.3074], ["As", 0.6151, 0.625, 0.3074], ["As", 0.885, 0.875, 0.3074], ["Ga", 0.0, 0.0, 0.2634], ["In", 0.25, 0.25, 0.2634], ["Ga", 0.0, 0.5, 0.2634], ["In", 0.25, 0.75, 0.2634], ["Ga", 0.5, 0.0, 0.2634], ["In", 0.75, 0.25, 0.2634], ["Ga", 0.5, 0.5, 0.2634], ["In", 0.75, 0.75, 0.2634], ["As", 0.1151, 0.375, 0.2195], ["As", 0.385, 0.125, 0.2195], ["As", 0.1151, 0.875, 0.2195], ["As", 0.385, 0.625, 0.2195], ["As", 0.6151, 0.375, 0.2195], ["As", 0.885, 0.125, 0.2195], ["As", 0.6151, 0.875, 0.2195], ["As", 0.885, 0.625, 0.2195], ["Ga", 0.0, 0.25, 0.1756], ["In", 0.25, 0.0, 0.1756], ["Ga", 0.0, 0.75, 0.1756], ["In", 0.25, 0.5, 0.1756], ["Ga", 0.5, 0.25, 0.1756], ["In", 0.75, 0.0, 0.1756], ["Ga", 0.5, 0.75, 0.1756], ["In", 0.75, 0.5, 0.1756], ["As", 0.1151, 0.125, 0.1317], ["As", 0.385, 0.375, 0.1317], ["As", 0.1151, 0.625, 0.1317], ["As", 0.385, 0.875, 0.1317], ["As", 0.6151, 0.125, 0.1317], ["As", 0.885, 0.375, 0.1317], ["As", 0.6151, 0.625, 0.1317], ["As", 0.885, 0.875, 0.1317], ["Ga", 0.0026, 0.9942, 0.0878], ["In", 0.252, 0.251, 0.089], ["Ga", 0.9907, 0.5118, 0.089], ["In", 0.2494, 0.7523, 0.0854], ["Ga", 0.4966, 0.9984, 0.0894], ["In", 0.7502, 0.255, 0.0884], ["Ga", 0.5009, 0.4989, 0.0864], ["In", 0.7511, 0.7487, 0.0877], ["As", 0.1227, 0.3972, 0.0522], ["As", 0.3844, 0.1223, 0.0463], ["As", 0.128, 0.895, 0.0396], ["As", 0.3766, 0.6144, 0.0416], ["As", 0.6314, 0.3861, 0.0412], ["As", 0.8828, 0.1223, 0.0466], ["As", 0.6134, 0.8778, 0.0464], ["As", 0.884, 0.6345, 0.0405], ["Ga", 0.0211, 0.2515, 0.0183], ["In", 0.2331, 0.0565, 0.9916], ["Ga", 0.9964, 0.7853, 0.9985], ["In", 0.2156, 0.5191, 0.993], ["Ga", 0.5207, 0.2374, 0.0087], ["In", 0.7299, 0.0227, 0.0016], ["Ga", 0.5081, 0.7379, 0.0057], ["In", 0.7399, 0.5292, 0.9889], ["O", 0.7564, 0.5161, 0.5434], ["O", 0.1193, 0.1344, 0.818], ["Nb", 0.933, 0.2511, 0.6312], ["Nb", 0.1856, 0.558, 0.625], ["Nb", 0.5661, 0.8785, 0.7602], ["O", 0.4102, 0.6895, 0.8912], ["O", 0.246, 0.4818, 0.5839], ["O", 0.6012, 0.9266, 0.816], ["O", 0.4832, 0.4535, 0.7396], ["O", 0.21, 0.3038, 0.4989], ["O", 0.3381, 0.9546, 0.6339], ["O", 0.4642, 0.8141, 0.5879], ["O", 0.0638, 0.4073, 0.5411], ["O", 0.1291, 0.5836, 0.4671], ["O", 0.2524, 0.9102, 0.5583], ["O", 0.4673, 0.1507, 0.6167], ["O", 0.6164, 0.9585, 0.6358], ["O", 0.0372, 0.5784, 0.7477], ["O", 0.8756, 0.0519, 0.835], ["O", 0.4532, 0.065, 0.7815], ["O", 0.5961, 0.6377, 0.9729], ["O", 0.4429, 0.3386, 0.8929], ["O", 0.5823, 0.5282, 0.8996], ["O", 0.6253, 0.0999, 0.4695], ["O", 0.4009, 0.8585, 0.8074], ["Y", 0.2289, 0.4895, 0.5154], ["Nb", 0.0045, 0.9494, 0.6937], ["O", 0.0176, 0.9488, 0.5907], ["O", 0.0252, 0.3058, 0.6694], ["O", 0.8176, 0.1707, 0.6587], ["Nb", 0.3192, 0.7733, 0.5747], ["O", 0.0438, 0.2001, 0.5897], ["Y", 0.4989, 0.0005, 0.9371], ["O", 0.2321, 0.8395, 0.4847], ["O", 0.9717, 0.641, 0.8776], ["O", 0.3333, 0.2256, 0.7175], ["O", 0.4338, 0.3367, 0.9775], ["O", 0.8063, 0.8523, 0.5668], ["Nb", 0.8704, 0.956, 0.6025], ["O", 0.2061, 0.2567, 0.8913], ["O", 0.2537, 0.1986, 0.6452], ["Y", 0.691, 0.0207, 0.5257], ["Nb", 0.5557, 0.6746, 0.9164], ["O", 0.8632, 0.8403, 0.8828], ["Nb", 0.4081, 0.4356, 0.7884], ["O", 0.25, 0.0163, 0.7215], ["O", 0.6986, 0.3476, 0.4858], ["O", 0.266, 0.9184, 0.9549], ["Nb", 0.9532, 0.088, 0.8888], ["O", 0.2162, 0.3879, 0.9486], ["Nb", 0.4508, 0.9843, 0.8399], ["O", 0.8709, 0.3727, 0.6068], ["O", 0.8792, 0.8924, 0.9853], ["Nb", 0.8735, 0.7885, 0.5155], ["O", 0.1919, 0.1083, 0.5412], ["Y", 0.0101, 0.9919, 0.7951], ["O", 0.383, 0.6498, 0.6908], ["Nb", 0.7497, 0.4951, 0.4906], ["O", 0.0292, 0.4455, 0.9093], ["Y", 0.6916, 0.0579, 0.6824], ["O", 0.7038, 0.3005, 0.8818], ["Nb", 0.1084, 0.4572, 0.7796], ["O", 0.0494, 0.5783, 0.9774], ["O", 0.258, 0.6713, 0.9588], ["O", 0.1435, 0.0489, 0.464], ["Nb", 0.3642, 0.5027, 0.7016], ["O", 0.5083, 0.1296, 0.6922], ["O", 0.0356, 0.5685, 0.618], ["O", 0.8286, 0.4867, 0.9338], ["O", 0.4283, 0.3886, 0.6624], ["O", 0.251, 0.7121, 0.623], ["Nb", 0.3942, 0.0722, 0.7311], ["O", 0.9016, 0.4671, 0.4758], ["Y", 0.7258, 0.9618, 0.8601], ["Nb", 0.4008, 0.2319, 0.6595], ["O", 0.0518, 0.96, 0.875], ["O", 0.3527, 0.1207, 0.8445], ["O", 0.0988, 0.3313, 0.7499], ["Y", 0.3194, 0.7091, 0.8311], ["O", 0.3113, 0.6622, 0.5378], ["O", 0.5659, 0.0418, 0.8786], ["Nb", 0.2452, 0.9875, 0.5011], ["O", 0.058, 0.1219, 0.93], ["O", 0.9593, 0.2521, 0.8852], ["O", 0.3887, 0.9146, 0.8855], ["O", 0.9944, 0.8491, 0.7464], ["Nb", 0.0837, 0.2434, 0.5328], ["O", 0.3897, 0.0215, 0.483], ["Nb", 0.2336, 0.2186, 0.8389], ["O", 0.2611, 0.3585, 0.8107], ["Y", 0.1745, 0.0518, 0.6049], ["O", 0.6171, 0.5766, 0.4628], ["O", 0.8143, 0.6855, 0.9517], ["O", 0.005, 0.4278, 0.8184], ["O", 0.8294, 0.0376, 0.9156], ["O", 0.2204, 0.4832, 0.673], ["O", 0.1961, 0.7663, 0.8824], ["O", 0.3616, 0.1359, 0.9429], ["Nb", 0.3518, 0.2931, 0.9332], ["O", 0.7149, 0.4766, 0.8371], ["Nb", 0.0327, 0.7958, 0.8767], ["O", 0.0092, 0.7707, 0.9387], ["O", 0.962, 0.3172, 0.9716], ["O", 0.5955, 0.7366, 0.7565], ["Nb", 0.9613, 0.5816, 0.9319], ["O", 0.1125, 0.8515, 0.6761], ["O", 0.2206, 0.7651, 0.7467], ["O", 0.9602, 0.6888, 0.5435], ["Nb", 0.088, 0.7197, 0.7677], ["O", 0.7223, 0.8668, 0.4953], ["O", 0.8085, 0.0786, 0.5777], ["Y", 0.1372, 0.1964, 0.7048], ["O", 0.1669, 0.6219, 0.8074], ["O", 0.4249, 0.5628, 0.8171], ["O", 0.9609, 0.8898, 0.4851], ["Nb", 0.6023, 0.3975, 0.8618], ["Nb", 0.4871, 0.9821, 0.6071], ["O", 0.2771, 0.4901, 0.7509], ["O", 0.4483, 0.9132, 0.7188], ["O", 0.5922, 0.1225, 0.98], ["Nb", 0.8111, 0.8358, 0.9376], ["Y", 0.2965, 0.8308, 0.6876], ["O", 0.9693, 0.1968, 0.5046], ["O", 0.0138, 0.0662, 0.7354], ["O", 0.5352, 0.0116, 0.5562], ["O", 0.6532, 0.7761, 0.8944], ["O", 0.1486, 0.2086, 0.988], ["O", 0.683, 0.9626, 0.7366], ["Y", 0.9315, 0.5095, 0.5676], ["O", 0.8105, 0.6713, 0.484], ["O", 0.5124, 0.3416, 0.8157], ["Nb", 0.3034, 0.7879, 0.9281], ["O", 0.3734, 0.4406, 0.4677], ["O", 0.8626, 0.9363, 0.6625], ["O", 0.4636, 0.8016, 0.9545], ["Y", 0.8713, 0.409, 0.8665], ["Nb", 0.0706, 0.2903, 0.9336], ["O", 0.6767, 0.9166, 0.9513], ["O", 0.0437, 0.8071, 0.819], ["O", 0.0604, 0.0692, 0.6605]]}, "structure_after_r2scan": {"lattice_angstrom": [[11.782, 0.0, 0.0], [0.0, 11.782, 0.0], [0.0, 0.0, 33.541]], "sites_fractional": [["Ga", 0.0218, 0.9788, 0.4443], ["In", 0.2911, 0.2963, 0.4386], ["Ga", 0.0136, 0.519, 0.4422], ["In", 0.2217, 0.716, 0.4388], ["Ga", 0.5079, 0.0315, 0.4386], ["In", 0.7254, 0.2291, 0.4365], ["Ga", 0.5049, 0.4985, 0.4358], ["In", 0.7033, 0.7405, 0.444], ["As", 0.1125, 0.3749, 0.3986], ["As", 0.3858, 0.1409, 0.3942], ["As", 0.1109, 0.8584, 0.393], ["As", 0.3877, 0.6304, 0.3958], ["As", 0.6131, 0.369, 0.3911], ["As", 0.8947, 0.1179, 0.4031], ["As", 0.5989, 0.878, 0.3964], ["As", 0.8805, 0.639, 0.3987], ["Ga", 0.0009, 0.2479, 0.3537], ["In", 0.2481, 0.998, 0.3537], ["Ga", 0.9923, 0.7436, 0.3496], ["In", 0.2482, 0.4995, 0.3529], ["Ga", 0.5004, 0.2514, 0.3478], ["In", 0.754, 0.9993, 0.3551], ["Ga", 0.4963, 0.7513, 0.3502], ["In", 0.7569, 0.5042, 0.353], ["As", 0.1151, 0.125, 0.3074], ["As", 0.385, 0.375, 0.3074], ["As", 0.1151, 0.625, 0.3074], ["As", 0.385, 0.875, 0.3074], ["As", 0.6151, 0.125, 0.3074], ["As", 0.885, 0.375, 0.3074], ["As", 0.6151, 0.625, 0.3074], ["As", 0.885, 0.875, 0.3074], ["Ga", 0.0, 0.0, 0.2634], ["In", 0.25, 0.25, 0.2634], ["Ga", 0.0, 0.5, 0.2634], ["In", 0.25, 0.75, 0.2634], ["Ga", 0.5, 0.0, 0.2634], ["In", 0.75, 0.25, 0.2634], ["Ga", 0.5, 0.5, 0.2634], ["In", 0.75, 0.75, 0.2634], ["As", 0.1151, 0.375, 0.2195], ["As", 0.385, 0.125, 0.2195], ["As", 0.1151, 0.875, 0.2195], ["As", 0.385, 0.625, 0.2195], ["As", 0.6151, 0.375, 0.2195], ["As", 0.885, 0.125, 0.2195], ["As", 0.6151, 0.875, 0.2195], ["As", 0.885, 0.625, 0.2195], ["Ga", 0.0, 0.25, 0.1756], ["In", 0.25, 0.0, 0.1756], ["Ga", 0.0, 0.75, 0.1756], ["In", 0.25, 0.5, 0.1756], ["Ga", 0.5, 0.25, 0.1756], ["In", 0.75, 0.0, 0.1756], ["Ga", 0.5, 0.75, 0.1756], ["In", 0.75, 0.5, 0.1756], ["As", 0.1151, 0.125, 0.1317], ["As", 0.385, 0.375, 0.1317], ["As", 0.1151, 0.625, 0.1317], ["As", 0.385, 0.875, 0.1317], ["As", 0.6151, 0.125, 0.1317], ["As", 0.885, 0.375, 0.1317], ["As", 0.6151, 0.625, 0.1317], ["As", 0.885, 0.875, 0.1317], ["Ga", 0.0033, 0.9937, 0.0868], ["In", 0.2555, 0.2466, 0.0883], ["Ga", 0.9937, 0.5094, 0.0889], ["In", 0.2491, 0.7515, 0.0847], ["Ga", 0.4997, 0.9952, 0.0876], ["In", 0.7541, 0.2492, 0.0884], ["Ga", 0.5046, 0.4943, 0.0869], ["In", 0.7499, 0.7497, 0.0871], ["As", 0.1208, 0.3884, 0.0515], ["As", 0.3849, 0.1165, 0.044], ["As", 0.1237, 0.8905, 0.0367], ["As", 0.3786, 0.608, 0.0428], ["As", 0.6344, 0.3782, 0.0416], ["As", 0.8808, 0.1152, 0.0441], ["As", 0.6175, 0.8762, 0.0416], ["As", 0.8861, 0.6331, 0.0415], ["Ga", 0.0207, 0.2422, 0.0164], ["In", 0.2355, 0.044, 0.9882], ["Ga", 0.982, 0.7856, 0.9964], ["In", 0.2239, 0.5066, 0.9946], ["Ga", 0.529, 0.2261, 0.0074], ["In", 0.7419, 0.0126, 0.9931], ["Ga", 0.5137, 0.7246, 0.0063], ["In", 0.7537, 0.5153, 0.9917], ["O", 0.7632, 0.5044, 0.545], ["O", 0.1154, 0.1277, 0.8221], ["Nb", 0.9573, 0.2364, 0.6254], ["Nb", 0.2172, 0.5409, 0.6212], ["Nb", 0.597, 0.866, 0.7677], ["O", 0.4177, 0.6519, 0.8947], ["O", 0.284, 0.4654, 0.5814], ["O", 0.6262, 0.936, 0.8225], ["O", 0.5119, 0.4348, 0.7375], ["O", 0.2386, 0.2923, 0.4972], ["O", 0.3739, 0.9338, 0.6325], ["O", 0.4955, 0.802, 0.5841], ["O", 0.0937, 0.4003, 0.5391], ["O", 0.1448, 0.5756, 0.4673], ["O", 0.273, 0.8981, 0.5582], ["O", 0.4952, 0.1331, 0.6157], ["O", 0.662, 0.9518, 0.6295], ["O", 0.0686, 0.5654, 0.7447], ["O", 0.8933, 0.0546, 0.8341], ["O", 0.4689, 0.0512, 0.7818], ["O", 0.5992, 0.6121, 0.9765], ["O", 0.4683, 0.3155, 0.8885], ["O", 0.6049, 0.4889, 0.9032], ["O", 0.63, 0.099, 0.4643], ["O", 0.4417, 0.8356, 0.8039], ["Y", 0.2557, 0.4815, 0.5134], ["Nb", 0.0301, 0.9277, 0.6917], ["O", 0.0113, 0.962, 0.5916], ["O", 0.0337, 0.2787, 0.6692], ["O", 0.844, 0.1237, 0.6417], ["Nb", 0.348, 0.7635, 0.5731], ["O", 0.0743, 0.1956, 0.5882], ["Y", 0.4928, 0.9839, 0.9381], ["O", 0.2387, 0.8281, 0.4852], ["O", 0.9777, 0.6225, 0.8773], ["O", 0.3616, 0.2016, 0.7143], ["O", 0.4571, 0.3289, 0.9728], ["O", 0.8076, 0.86, 0.5648], ["Nb", 0.8626, 0.9748, 0.6006], ["O", 0.2326, 0.2708, 0.886], ["O", 0.2796, 0.1792, 0.6421], ["Y", 0.6979, 0.0181, 0.5194], ["Nb", 0.5635, 0.6308, 0.9201], ["O", 0.8711, 0.8353, 0.8796], ["Nb", 0.4412, 0.4173, 0.7872], ["O", 0.2822, 0.9936, 0.7167], ["O", 0.7173, 0.3462, 0.482], ["O", 0.2976, 0.9101, 0.9518], ["Nb", 0.9876, 0.0908, 0.8827], ["O", 0.2367, 0.3738, 0.9503], ["Nb", 0.4641, 0.9695, 0.8391], ["O", 0.898, 0.3618, 0.6033], ["O", 0.8635, 0.8804, 0.9774], ["Nb", 0.8783, 0.7896, 0.5171], ["O", 0.2105, 0.0952, 0.5398], ["Y", 0.0178, 0.9755, 0.7942], ["O", 0.4168, 0.6317, 0.688], ["Nb", 0.7593, 0.4947, 0.4921], ["O", 0.0541, 0.4438, 0.9122], ["Y", 0.7236, 0.0309, 0.6836], ["O", 0.7075, 0.2303, 0.8763], ["Nb", 0.149, 0.4449, 0.7721], ["O", 0.0574, 0.569, 0.9811], ["O", 0.2617, 0.6617, 0.9605], ["O", 0.158, 0.0392, 0.463], ["Nb", 0.3949, 0.4852, 0.6986], ["O", 0.5382, 0.1043, 0.6901], ["O", 0.0694, 0.5499, 0.6102], ["O", 0.8488, 0.47, 0.9401], ["O", 0.455, 0.3687, 0.6605], ["O", 0.2828, 0.6951, 0.6205], ["Nb", 0.4253, 0.0469, 0.7293], ["O", 0.9191, 0.472, 0.4837], ["Y", 0.7285, 0.0329, 0.8697], ["Nb", 0.426, 0.2116, 0.6581], ["O", 0.0638, 0.9399, 0.8722], ["O", 0.3424, 0.088, 0.8415], ["O", 0.1298, 0.3179, 0.7442], ["Y", 0.3485, 0.6967, 0.833], ["O", 0.3349, 0.6551, 0.5355], ["O", 0.544, 0.0493, 0.8805], ["Nb", 0.2603, 0.9764, 0.4994], ["O", 0.1068, 0.1167, 0.9208], ["O", 0.9886, 0.2561, 0.883], ["O", 0.4033, 0.8765, 0.8798], ["O", 0.0182, 0.8324, 0.7444], ["Nb", 0.1126, 0.2373, 0.5298], ["O", 0.4029, 0.0053, 0.4792], ["Nb", 0.2439, 0.2061, 0.8366], ["O", 0.2999, 0.3285, 0.8036], ["Y", 0.1913, 0.0349, 0.6026], ["O", 0.6272, 0.5721, 0.4617], ["O", 0.8236, 0.6692, 0.9524], ["O", 0.0629, 0.4116, 0.8161], ["O", 0.8684, 0.0611, 0.9144], ["O", 0.25, 0.469, 0.6706], ["O", 0.2061, 0.7474, 0.8829], ["O", 0.3663, 0.1297, 0.9411], ["Nb", 0.3722, 0.2839, 0.9298], ["O", 0.7531, 0.4384, 0.8446], ["Nb", 0.0436, 0.7801, 0.8759], ["O", 0.0134, 0.7568, 0.937], ["O", 0.9718, 0.2983, 0.9666], ["O", 0.6469, 0.7299, 0.7665], ["Nb", 0.9716, 0.5729, 0.9358], ["O", 0.1384, 0.8301, 0.673], ["O", 0.245, 0.7571, 0.7445], ["O", 0.9645, 0.6863, 0.5438], ["Nb", 0.1152, 0.7078, 0.7664], ["O", 0.7315, 0.8634, 0.4903], ["O", 0.8179, 0.084, 0.565], ["Y", 0.1628, 0.1744, 0.7018], ["O", 0.1995, 0.6145, 0.8048], ["O", 0.4463, 0.547, 0.8149], ["O", 0.9676, 0.8895, 0.4865], ["Nb", 0.6318, 0.3574, 0.8637], ["Nb", 0.5189, 0.9674, 0.6052], ["O", 0.3086, 0.4769, 0.7486], ["O", 0.483, 0.8903, 0.7211], ["O", 0.5948, 0.1085, 0.9774], ["Nb", 0.8017, 0.81, 0.9279], ["Y", 0.3243, 0.8141, 0.6857], ["O", 0.9987, 0.1963, 0.5008], ["O", 0.0418, 0.0472, 0.7345], ["O", 0.5451, 0.0022, 0.5535], ["O", 0.6662, 0.7292, 0.8999], ["O", 0.1494, 0.1952, 0.9876], ["O", 0.7061, 0.9561, 0.741], ["Y", 0.9509, 0.5004, 0.5609], ["O", 0.8144, 0.6675, 0.4865], ["O", 0.5514, 0.3296, 0.8137], ["Nb", 0.3169, 0.7676, 0.9281], ["O", 0.387, 0.4346, 0.4644], ["O", 0.8858, 0.9201, 0.6655], ["O", 0.4768, 0.7789, 0.9535], ["Y", 0.9323, 0.4242, 0.8609], ["Nb", 0.093, 0.283, 0.9335], ["O", 0.6873, 0.93, 0.9324], ["O", 0.0584, 0.7875, 0.8173], ["O", 0.0912, 0.0483, 0.6598]]}, "definitions": "The barrier for holes is the channel's valence edge less the insulator's, and that for electrons is the insulator's conduction edge less the channel's. By our own rule, the glass's valence edge passes over one filled level for every 20 anions, which in oxides usually puts it 0.2 to 0.7 eV under the highest, and with nitrogen can put it further. Its conduction edge passes over up to as many empty levels that are spread over fewer than ten atoms.", "run_times": ["r²SCAN and HSE06 on the channel's crystal in our DFT code (8 atoms): 279 s on 16 vCPUs (AMD EPYC).", "melt, quench and vibrations of the glass with PET-MAD, 6 runs (96 atoms): 1,272 to 2,808 s each on 4 vCPUs (AMD EPYC, Intel Xeon).", "r²SCAN relaxation of the glass in our DFT code, 6 runs (96 atoms): 210 to 932 s each on 16 vCPUs (AMD EPYC, Intel Xeon).", "levels of the glass in our DFT code, once with HSE06 and twice with dielectric-dependent PBE0, 6 runs (96 atoms): 235 to 480 s each on 16 vCPUs (AMD EPYC, Intel Xeon).", "melt and quench of the insulator on the channel with PET-MAD, 10 runs (228 atoms): 1,077 to 1,398 s each on 16 vCPUs (AMD EPYC).", "r²SCAN relaxation of the stack in our DFT code, 10 runs (228 atoms): 304 to 681 s each on 16 vCPUs (AMD EPYC, Intel Xeon)."]}